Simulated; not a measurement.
{"formula": "Ba2ZrS4", "space_group": "I4/mmm", "property": "relaxed structure and ground state", "method": {"name": "vdW-DF2", "program": "VASP 6.6.1", "in_general": "The crystal is relaxed with density functional theory in VASP, a plane-wave PAW code, using vdW-DF2, a nonlocal van der Waals functional, with spin. DFT starts from a learned potential's guess (PET-MAD or PET-OMat) where that lies near the starting structure, and from the starting structure too where the guess goes far. A few collinear magnetic orders are tried wherever a moment survives, and the relaxation keeps the starting symmetry unless such an order lowers it. All this is at 0 K, for perfectly ordered crystals, without zero-point energy, spin–orbit coupling or a Hubbard U. VASP gives the energies, forces and stresses, and our own optimiser moves the atoms and the cell, with the stress corrected for the finite cutoff."}, "values": {"volume_Å3_per_atom": 29.75, "density_g_per_cm3": 3.94, "formation_energy_eV_per_atom": -2.139, "band_gap_eV": 0.82, "least_direct_gap_eV": 1.01, "magnetic_order": "none"}, "structure": {"cell": {"a": 5.075, "c": 16.171}, "sites": [["Ba", "4e", 0, 0, 0.3569], ["Zr", "2a", 0, 0, 0], ["S", "4c", 0, 0.5, 0], ["S", "4e", 0, 0, 0.1634]], "relaxed_in": "vdW-DF2", "starting_structure": "a calculated one from the Materials Project", "before_relaxation": {"space_group": "I4/mmm", "cell": {"a": 4.989, "c": 15.881}, "sites": [["Ba", "4e", 0, 0, 0.3582], ["Zr", "2a", 0, 0, 0], ["S", "4c", 0, 0.5, 0], ["S", "4e", 0, 0, 0.1627]]}}, "notes_on_the_results": {"notes": ["Relaxed Ba₂ZrS₄: space group I4/mmm, 7 atoms in the primitive cell, 29.75 Å³ per atom, 3.94 g/cm³", "Neighbours: Ba has 9 S (1 at 3.13, 4 at 3.43 and 4 at 3.60 Å). Zr has 6 S (4 at 2.54 and 2 at 2.64 Å) [ZrS₆ octahedron]. S1 has 2 Zr at 2.54 Å (180° apart) and 4 Ba at 3.43 Å. S2 has 1 Zr at 2.64 Å and 5 Ba (1 at 3.13 and 4 at 3.60 Å).", "Formation energy: −2.139 eV per atom, from bcc Ba (space group Im-3m), hcp Zr (space group P6_3/mmc) and orthorhombic S₈ (space group Fddd).", "Magnetism: no moments survive from a start with parallel spins.", "Band gap (vdW-DF2): 0.82 eV, indirect, from the zone-boundary point k = (0.5, 0.5, 0) to Γ. The least direct gap is 1.01 eV, at Γ. Here k is in the reciprocal axes of the conventional cell."]}, "run_times": {"this_calculation": ["VASP, vdW-DF2 single point, 3 runs (7 atoms): from 42 s (32 k-points, spin-polarised, light settings) to 68 s (144 k-points) on 16 vCPUs (AMD EPYC), summing to 2.6 min.", "The learned potential PET-OMat, finite-difference Hessian to precondition DFT's relaxation (7 atoms): 7 s on 4 vCPUs (Intel Xeon).", "VASP, vdW-DF2 relaxation (7 atoms, 75 k-points, 4 steps): 2.1 min on 16 vCPUs (AMD EPYC).", "VASP, vdW-DF2 single point with band energies (7 atoms, 100 k-points, bands at 73 k-points): 81 s on 16 vCPUs (AMD EPYC).", "Together these used 98 vCPU-minutes."]}}